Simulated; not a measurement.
{"formula": "Ba3Sr8Ca", "space_group": "P-31m", "property": "magnetic ground state among collinear orders", "method": {"name": "r²SCAN", "program": "dft", "known_error": "On metals with no moment on V to Ni or in an f shell in our tests, it told rightly whether a magnet has a net moment or is an antiferromagnet in 4 of 7, gave moments to 7 of 18 that have no magnetic order, and made weak magnets' moments several times too large. Its competing phases and elements may have used any of our builds. Put on one zero, their energies agreed within 0.13 meV per atom in nine of ten, but about one magnetic run in fifty ended in another state."}, "notes": ["The moments are spins alone, and a site's is that within a sphere whose radius is about 0.4 of its atom's shortest bond.", "A label such as Ba1 counts that element's sites, in the structure's order."], "caution": "Some of these results are doubtful; see the notes after them.", "structure": {"cell": {"a": 7.523, "c": 14.196}, "sites": [["Ba", "1a", 0, 0, 0], ["Ba", "2c", "1/3", "2/3", 0], ["Sr", "2d", "1/3", "2/3", 0.5], ["Sr", "6k", 0.3304, 0, 0.2579], ["Ca", "1b", 0, 0, 0.5]], "relaxed_in": "r²SCAN", "starting_structure": "a calculated one from the Alexandria database"}, "values": {"magnetic_order": "antiferromagnetic", "kind_of_order_is_decided_in_this_method": false, "net_moment_μB_per_formula_unit": 0.0}, "ground_state": {"method": "r²SCAN", "program": "dft", "energy_above_hull_meV_per_atom": 12}, "notes_on_the_results": {"notes": ["By their coarse meshes of k-points, the list's energies can be several meV off.", "The magnetic order is undecided, since the lowest states are too close to rank with confidence. One of them has a net moment of 0.5 μB per formula unit, and the values are for another. Spins are parallel out to 13.03 Å, and opposed in all of the Ba1–Ba1 pairs at 14.20 Å and in all of the Ba2–Ba2 pairs at 14.20 Å. The spins form alternating (001) layers, 14.2 Å apart. Only some starts reach its moments, and DFT often gives such a metal moments that the real one lacks, so this one's may not be real.", "This is the lowest state found from ten collinear starts. The list's distances and energies, per Ba, are from rougher runs with fewer k-points, on the structure relaxed from parallel spins. With the two compared states relaxed and with the full k-points, this state lies 1.2 meV per Ba below parallel spins. The list leaves out further states, from +84 up."]}}